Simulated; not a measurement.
{"formula": "BaAg2SiTe2S2", "space_group": "C2", "property": "orbital make-up of the electronic states", "method": {"name": "r²SCAN+rVV10, with Löwdin's projections of the states", "program": "our DFT code", "known_error": "In our tests on 61 crystals, our DFT code and VASP agreed within 0.05 eV on a centre and 1 point on a share nine times in ten, but another choice of orbitals often changes a share by 10 to 60% of itself, and typically moves a centre by 0.1 eV, or by 0.3 for an early metal's d and 0.7 for a metal's p."}, "notes": ["Our DFT code projects the states on free atoms' orbitals, made orthogonal by Löwdin's method, and our own script averages over energy, so counts and shares are approximate.", "A shell's centre is the mean energy of the middle 80% of its filled states, over all its element's atoms, and its marks are the means around their 10% and 90% points. Its count includes its share of the bonds, so a formally empty shell has one too.", "The shares of the highest filled and the lowest empty state are means over any states that are degenerate with them. Those within 0.3 eV can differ, since a flatter band nearby can outweigh that state.", "The empty d shell of Ba is projected on for the shares, and not for the counts.", "The d shell of Ba is wide enough to take in part of the neighbours' states, so its weight in the filled states can be too high.", "These states are calculated without spin–orbit coupling, which would split Ba 5p and Te 5p.", "The remaining notes are on the crystal's structure and ground state.", "r²SCAN+rVV10 puts Cu's and Ag's filled d levels too high, so such a compound's gap is typically 0.6 to 1.1 eV too narrow, and can close."], "caution": "Some of these results are doubtful; see the notes after them.", "values": {"filled_shells": {"Ag 4d": {"electrons_per_atom": 9.9, "centre_eV": -4.45, "lower_mark_eV": -5.4, "upper_mark_eV": -3.0}, "Ba 5p": {"electrons_per_atom": 6.0, "centre_eV": -14.02, "lower_mark_eV": -14.4, "upper_mark_eV": -13.4}, "Si 3p": {"electrons_per_atom": 2.3, "centre_eV": null, "lower_mark_eV": null, "upper_mark_eV": -3.3}, "Te 5s": {"electrons_per_atom": 1.8, "centre_eV": -11.6, "lower_mark_eV": -12.6, "upper_mark_eV": -7.2}, "Te 5p": {"electrons_per_atom": 4.7, "centre_eV": -3.07, "lower_mark_eV": -5.8, "upper_mark_eV": -1.3}, "S 3p": {"electrons_per_atom": 4.9, "centre_eV": -4.01, "lower_mark_eV": -6.7, "upper_mark_eV": -1.9}}, "shares_within_0.3_eV_of_the_valence_band_top_percent": {"Te 5p": 58, "Ag 4d": 19, "S 3p": 16, "Si 3p": 1, "Ba 5d": 1, "the rest": 5}, "shares_within_0.3_eV_of_the_conduction_band_bottom_percent": {"Ba 5d": 22, "Te 5p": 18, "Si 3p": 7, "S 3p": 7, "Ag 4d": 2, "Te 5s": 1, "the rest": 43}, "shares_of_the_highest_filled_state_percent": {"Te 5p": 59, "Ag 4d": 19, "S 3p": 18, "the rest": 4}, "shares_of_the_lowest_empty_state_percent": {"Ba 5d": 32, "Te 5p": 18, "S 3p": 10, "Si 3p": 2, "Ag 4d": 2, "the rest": 36}}, "structure": {"cell": {"a": 10.707, "b": 7.054, "c": 7.088, "beta": 126.57}, "sites": [["Ag", "4c", 0.1909, 0, 0.6704], ["Ba", "2a", 0, 0.0777, 0], ["Si", "2b", 0, 0.4816, 0.5], ["Te", "4c", 0.1336, 0.6969, 0.8514], ["S", "4c", 0.1617, 0.318, 0.4877]], "relaxed_in": "r²SCAN+rVV10", "starting_structure": "a calculated one from the Open Quantum Materials Database"}, "ground_state": {"method": "r²SCAN+rVV10", "program": "our DFT code", "energy_above_hull_meV_per_atom": 85, "magnetic_order": "none"}, "notes_on_the_results": {"notes": ["Part of Si 3p lies far down, among the s bands, which pull its lower mark down to −13.7 eV, and can pull its centre too, which comes out at −7.00 eV, so neither is given as a value.", "Energies are from the valence-band top, and states are counted down to −12 eV, or −17 for Ba 5p, Si 3p, Te 5s, Te 5p and S 3p. A shell may have gaps between its marks, so its centre is a mean and needn't be a level. Weight in a distant band can pull a mark far out, and the centre too.", "The highest energy at which Ba 5p holds most of the states is −13.45 eV, and the next band begins 1.15 eV above that.", "The rest of the states lies in shells that aren't named, such as most elements' outer s, or in no orbital, as between the atoms. At the conduction-band bottom it is so large that the named shells are a poor description. Most metals' empty p shells aren't projected on, so their neighbours' counts and shares take in part of that weight."]}, "run_times": {"this_property": ["Our DFT code, r²SCAN+rVV10 single point with density of states, 2 runs (8 atoms, 6×6×6 k-mesh, 11×11×11 k-mesh for the density of states): 40 to 97 s each on 16 vCPUs.", "Of these, the runs added for the analysis of the shells (methods run: r²SCAN+rVV10) used 26 vCPU-minutes.", "Of these, the runs added for the analysis of the band edges (methods run: r²SCAN+rVV10) used 11 vCPU-minutes.", "A calculation may also rest on runs that weren't added for it."]}}